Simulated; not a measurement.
{"formula": "Ca2Au15Sb2", "space_group": "R-3m", "property": "optical response and colour of a metal", "method": {"name": "r²SCAN", "program": "dft", "known_error": "In our tests on 21 metals, its reflectance near 633 nm missed the measured one by 4 percentage points in the median, but by 19 to 28 in copper, TiN and AuAl₂, and in an earlier test by 38 in VN."}, "notes": ["The spectrum is that of independent particles, without local fields or spin–orbit coupling. The free electrons' damping isn't calculated, but taken as 0.1 eV. The transitions between bands are smeared by 0.1 eV, and their lifetimes, which would smooth peaks and dips, are left out.", "A reflectance is a flat surface's at normal incidence, and the colour is that of its mirror reflection in daylight. They and ε are means over polarisations. The film is free-standing and has that mean ε, and the sunlight is AM1.5G. The sphere is far smaller than the wavelength, and a value for a range is a mean over photon energy.", "r²SCAN puts the filled d bands of Au too high, so any transitions from them begin too low, in a true metal by some tenths of an eV.", "The lowest plasmon is taken as the first energy at which ε₁ rises through zero with an ε₂ under 2, or under 5 if that zero is sharp."], "values": {"unscreened_plasma_energy_of_free_electrons_eV": 4.06, "least_unscreened_plasma_energy_over_polarisations_eV": 3.47, "polarisation_of_plasmon_and_onset": "along c", "lowest_plasmon_eV": null, "interband_onset_eV": null, "reflectance_percent": {"450 nm": 53, "550 nm": 59, "633 nm": 66, "650 nm": 67}, "permittivity_at_633_nm": {"ε1": -10, "ε2": 15}, "interband_ε2": {"0.5 eV": 110, "0.75 eV": 60, "1 eV": 45, "1.25 eV": 32, "1.5 eV": 23, "2 eV": 14, "3 eV": 8.8, "5 eV": 5.3}, "plasmonic_quality_−ε1/ε2_at_633_nm": 0.67, "colour_CIELAB": {"L*": 82, "a*": 2, "b*": 7, "C*": 7}, "sunlight_absorbed_by_an_opaque_piece_percent": 33, "daylight_through_a_10_nm_film_percent": 31, "width_of_hyperbolic_range_eV": 0.0, "absorption_of_a_small_sphere_in_water_um2_per_um3": {"400 to 700 nm": 23, "700 to 1350 nm": 4.0}, "mean_interband_ε2_from_800_to_2500_nm": 48}, "structure": {"cell": {"a": 9.809, "c": 13.915}, "sites": [["Ca", "6c", 0, 0, 0.3592], ["Au", "9d", 0.5, 0, 0.5], ["Au", "18f", 0.345, 0, 0], ["Au", "18h", 0.1617, 0.8383, 0.5051], ["Sb", "6c", 0, 0, 0.105]], "relaxed_in": "r²SCAN", "starting_structure": "a calculated one from the Alexandria database"}, "ground_state": {"method": "r²SCAN", "program": "dft", "energy_above_hull_meV_per_atom": 40, "magnetic_order": "none"}, "notes_on_the_results": {"notes": ["The free electrons' plasma energy is 4.06 eV (3.5 across c and 5.1 along c). The plasmon is given for light polarised along c, where the crystal conducts best. That polarisation's ε₁ first rises through zero at 6.04 eV, but with an ε₂ of 3.3 that is too damped to count as a plasmon. With such a loss a zero counts only if its width is under a fifth of its energy, and this one's width is 2.25 eV. That polarisation has no plasmon up to 22 eV.", "For light polarised along c, the ε₂ of the transitions between bands is already over 1 at 0.3 eV, the lowest energy that is looked at, so no onset is given.", "At 633 nm, depending on the polarisation, it reflects 65% across c and 69% along c, a contrast of 4 points.", "The absorption of a small sphere of it in water has no strong, clear peak between 0.5 and 5 eV, but rises to 93 μm² per μm³ by 5 eV. The sphere's plasmon needs ε₁ near −3.5 and a small ε₂.", "From 6.04 eV to 7.03 eV, ε₁ is negative for one polarisation and positive for another, and that is the widest of several such stretches. But to count as hyperbolic it has to be larger in size than ε₂ in both, and no such range is 0.05 eV wide. Within that stretch it comes nearest at 6.14 eV, where ε is −0.22 + 4.0i across c and 0.19 + 3.5i along c."]}, "run_times": {"this_property": ["r²SCAN single point with independent-particle optics (19 atoms, 175 k-points, 292 bands, k·p interpolation between the k-points): 7.1 min on 4 vCPUs (Intel Xeon)."]}}